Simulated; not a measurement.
{"formula": "SrPb2MnBr8", "space_group": "P2/m", "property": "orbital make-up of the electronic states", "method": {"name": "r²SCAN+U+rVV10 (U = 1.7 eV on Mn), with Löwdin's projections of the states", "program": "our DFT code", "known_error": "In our tests on eleven compounds of Cr to Ni, VASP's U, which acts on other orbitals than our DFT code's, gave the d states 1 to 9 points more of the valence edge, in one made the lowest empty state another band's, and moved the d states' centre up by up to 0.4 eV and the anion's p down by up to 0.6 in the five where those were compared, while another choice of orbitals often changes a share by 10 to 60% of itself."}, "notes": ["Our DFT code projects the states on free atoms' orbitals, made orthogonal by Löwdin's method, and our own script averages over energy, so counts and shares are approximate.", "A shell's centre is the mean energy of the middle 80% of its filled states, over all its element's atoms, and its marks are the means around their 10% and 90% points. Its count includes its share of the bonds, so a formally empty shell has one too.", "Energies are from the valence-band top, and states are counted down to −12 eV, or −17 for Pb 6s, Pb 6p and Br 4p. A shell may have gaps between its marks, so its centre is a mean and needn't be a level. Weight in a distant band can pull a mark far out, and the centre too.", "The U lowers the filled states of the shell that it acts on and raises the empty ones, so these figures depend on its size.", "The shares of the highest filled and the lowest empty state are means over any states that are degenerate with them. Those within 0.3 eV can differ, since a flatter band nearby can outweigh that state.", "The rest of the states lies in shells that aren't named, such as most elements' outer s, or in no orbital, as between the atoms. Most metals' empty p shells aren't projected on, so their neighbours' counts and shares take in part of that weight.", "The empty d shell of Sr is projected on for the shares, and not for the counts.", "The d shell of Sr is wide enough to take in part of the neighbours' states, so its weight in the filled states can be too high.", "These states are calculated without spin–orbit coupling, which would split Br 4p and Pb 6p.", "The remaining notes are on the crystal's structure and ground state.", "In our tests on five chlorides and bromides, the gap in r²SCAN with a U was up to 1.5 eV too narrow.", "With spin–orbit coupling a gap in r²SCAN+U+rVV10 is usually too narrow, so it needn't be nearer the real one than the gap without.", "r²SCAN+U+rVV10 can choose the wrong magnetic order, or give one to a crystal that really has none."], "values": {"filled_shells": {"Pb 6s": {"electrons_per_atom": 2.0, "centre_eV": -6.52, "lower_mark_eV": -7.8, "upper_mark_eV": -0.7}, "Pb 6p": {"electrons_per_atom": 1.3, "centre_eV": null, "lower_mark_eV": null, "upper_mark_eV": -1.7}, "Mn 3d": {"electrons_per_atom": 5.2, "centre_eV": -3.33, "lower_mark_eV": -4.0, "upper_mark_eV": -1.2}, "Br 4p": {"electrons_per_atom": 5.6, "centre_eV": -1.78, "lower_mark_eV": -3.3, "upper_mark_eV": -0.6}}, "shares_within_0.3_eV_of_the_valence_band_top_percent": {"Br 4p": 77, "Pb 6s": 11, "Mn 3d": 9, "Pb 6p": 1, "Sr 4d": 1, "the rest": 1}, "shares_within_0.3_eV_of_the_conduction_band_bottom_percent": {"Pb 6p": 57, "Br 4p": 10, "Mn 3d": 10, "Sr 4d": 2, "the rest": 21}, "shares_of_the_highest_filled_state_percent": {"Br 4p": 79, "Pb 6s": 14, "Mn 3d": 6, "the rest": 1}, "shares_of_the_lowest_empty_state_percent": {"Pb 6p": 67, "Br 4p": 6, "Mn 3d": 4, "Sr 4d": 1, "the rest": 22}}, "structure": {"cell": {"a": 6.622, "b": 8.728, "c": 6.983, "beta": 90.39}, "sites": [["Sr", "1a", 0, 0, 0], ["Pb", "2l", 0.5, 0.2636, 0.5], ["Mn", "1b", 0, 0.5, 0], ["Br", "2m", 0.2504, 0, 0.6419], ["Br", "2n", 0.2228, 0.5, 0.6731], ["Br", "4o", 0.2397, 0.2761, 0.1417]], "relaxed_in": "r²SCAN+U+rVV10 (U = 1.7 eV on Mn)", "starting_structure": "a calculated one from the Alexandria database"}, "ground_state": {"method": "r²SCAN+U+rVV10", "program": "our DFT code", "energy_above_hull_meV_per_atom": 59, "magnetic_order": "antiferromagnetic"}, "notes_on_the_results": {"notes": ["Part of Pb 6p lies far down, among the s bands, which pull its lower mark down to −14.0 eV, and can pull its centre too, which comes out at −4.04 eV, so neither is given as a value."]}, "run_times": {"this_property": ["Our DFT code, r²SCAN+U+rVV10 single point with density of states, 2 runs (24 atoms, 36 k-points, 288-point k-mesh for the density of states, spin-polarised): 3.0 to 3.3 min each on 16 vCPUs (Intel Xeon).", "Of these, the runs added for the analysis of the shells (methods run: r²SCAN+U+rVV10) used 53 vCPU-minutes.", "Of these, the runs added for the analysis of the band edges (methods run: r²SCAN+U+rVV10) used 48 vCPU-minutes.", "A calculation may also rest on runs that weren't added for it."]}}